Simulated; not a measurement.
{"formula": "MgZnAl4", "space_group": "Cmc2_1", "property": "plasma frequency and Fermi velocity", "method": {"name": "r²SCAN", "program": "The DFT code and BoltzTraP2 26.3.1", "known_error": "In our tests on 28 metals, its plasma frequencies missed the measured ones by 13% in the median and were mostly too high, most of all in the magnets Fe and FeSn, at 1.7 and 2.6 times the measured."}, "notes": ["BoltzTraP2 interpolated the bands from 9228 irreducible k-points. The sums over the Fermi surface are at 300 K, without spin–orbit coupling. The plasma frequency is Drude's, unscreened. All electrons are taken to have one mean free path λ, which isn't calculated. Correlations that make electrons heavier are left out."], "structure": {"cell": {"a": 4.034, "b": 12.305, "c": 8.044}, "sites": [["Mg", "4a", 0, 0.1679, 0], ["Zn", "4a", 0, 0.334, 0.2517], ["Al", "4a", 0, -0.0004, 0.7527], ["Al", "4a", 0, 0.1638, 0.5062], ["Al", "4a", 0, 0.3352, 0.7541], ["Al", "4a", 0, 0.4963, 0.0043]], "relaxed_in": "r²SCAN", "starting_structure": "a calculated one from the Alexandria database"}, "values": {"plasma_frequency_eV": 9.06, "rms_fermi_velocity_1e5_m_per_s": 11.8, "resistivity_times_mean_free_path_1e-16_ohm_m2": 7.53, "lowest_plasma_frequency_eV": 8.5, "highest_plasma_frequency_eV": 9.46, "resistivity_times_mean_free_path_along_best_axis_1e-16_ohm_m2": 6.83, "resistivity_times_mean_free_path_along_worst_axis_1e-16_ohm_m2": 8.42}, "ground_state": {"method": "r²SCAN", "program": "dft", "energy_above_hull_meV_per_atom": 76, "magnetic_order": "none"}, "notes_on_the_results": {"notes": ["The plasma frequency is 9.46 eV along a, 9.20 along c and 8.50 along b, with a root mean square of 9.06. On their own k-mesh, these sums have 0.38 states per eV and atom at the Fermi level.", "The resistivity times λ is 6.83 × 10⁻¹⁶ Ω m² along a, 7.50 along c and 8.42 along b, with a harmonic mean of 7.53."]}, "run_times": {"this_property": ["r²SCAN single point with band energies, 19 runs (12 atoms, 240 k-points): from 9 s (bands at 320 k-points) to 35 s (bands at 1,319 k-points) on 16 vCPUs (AMD EPYC), summing to 7.0 min.", "BoltzTraP2, band interpolation and Boltzmann transport, 4 runs (12 atoms, 9 bands): from 25 s (81 irreducible k-points) to 35 s (1,224 irreducible k-points) on 4 vCPUs (Intel Xeon), summing to 1.9 min.", "BoltzTraP2, band interpolation and Boltzmann transport, 2 runs (12 atoms, 9 bands): 64 s (3,292 irreducible k-points) and 4.7 min (9,228 irreducible k-points) on 32 vCPUs (AMD EPYC).", "Together these used 5.0 vCPU-hours."]}}